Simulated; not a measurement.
{"formula": "U3As4", "space_group": "I-43d", "property": "phonon-limited electrical resistivity", "method": {"name": "An attempt at harmonic phonons and their coupling to each spin's electrons by linear response in PBEsol, without spin–orbit coupling, and then at the Boltzmann equation with the spins held as they came out, whose result our own script scales to the converged plasma energies", "program": "dft"}, "notes": ["Magnons and disorder of the spins are left out. They add to the resistivity and mix the two spins' currents, the more so the nearer the ordering temperature is, which isn't calculated here. PBEsol treats the f electrons of U as ordinary band electrons, which is wrong where they are nearly localised. Spin–orbit coupling, which mixes the spins, is left out too, and may matter with U.", "These numbers are for spins that are held in order, which can itself make directions differ. If the real crystal orders only below 300 K, or not at all, then at 300 K its current isn't polarised, and any disordered moments may scatter more than the phonons do.", "It's in PBEsol since we don't run r²SCAN's linear response on magnets.", "The remaining notes are on the crystal's structure and ground state.", "A partly filled 5f shell has several states in r²SCAN, and a calculation can end in one that is up to 0.1 eV per atom above the lowest, with another gap and another ranking of the magnetic orders. In our tests, r²SCAN's volumes for metals with moments on uranium ran from 4% too small to 7% too large.", "DFT can miss strong correlation in the 5f bands of uranium, so the real states at the Fermi level may be quite different.", "r²SCAN can give a metal moments that are too large, or that the real one lacks, and can choose the wrong order."], "caution": "Some of these results are doubtful; see the notes after them.", "values": {"resistivity_300K_microohm_cm": null}, "structure": {"cell": {"a": 8.608}, "sites": [["U", "12a", 0.375, 0, 0.25], ["As", "16c", 0.0792, 0.0792, 0.0792]], "relaxed_in": "r²SCAN", "starting_structure": "a calculated one from the Materials Project"}, "measured": ["The measured Curie temperature is 198 K (quoted by Maurya et al., arXiv:1802.09160, 2018)."], "ground_state": {"method": "r²SCAN", "program": "dft", "energy_above_hull_meV_per_atom": 0, "magnetic_order": "ferromagnetic"}, "notes_on_the_results": {"notes": ["No value is given. It is a semimetal or a poor metal, with a plasma energy of 0.99 eV and 0.90 states per eV per atom in PBEsol for both spins together, whose few or slow carriers depend too much on the functional and the mesh.", "The run's numbers follow all the same. They may be far off.", "The DFT code relaxed the crystal again in PBEsol, starting from the ground state's magnetic order, where its volume is 8.2% smaller. The moments within its atoms' spheres are 20% below the ground state's, and its net moment is 5.91 μB per formula unit, against the ground state's 6.00. Linear response gave its harmonic phonons and their coupling to each spin's electrons, on a mesh that stands for a supercell 14 Å wide.", "With the spins held as they came out, the Boltzmann equation gives a perfect crystal 66.2 μΩ cm from phonons at 300 K. The mean free path, weighted by the current, is 27.0 nm.", "Carriers, in PBEsol: those of the majority spin have a plasma energy of 0.78 eV and 0.84 states per eV per atom, with λ = 0.11 and λ_tr = 0.11. Those of the minority have a plasma energy of 0.60 eV and 0.052 states per eV per atom, with λ = 0.029 and λ_tr = 0.029. λ_tr counts each collision by how much it turns the current.", "By Ziman's formula, each spin's conductivity goes as its plasma energy squared over λ_tr. If only phonons scatter, and no collision flips a spin, the current's spin polarisation is then −38%.", "One spin has only small pockets, whose carriers have few states of that spin to scatter to. By Ziman's formula they carry 69% of the current and give 96% of the mean free path, and the other spin's own path is 2.89 nm. Such pockets depend much on the functional, and collisions that flip a spin would shorten their carriers' paths most. The resistivity rests on them too, and may be far too low. So the mean free path and the polarisation aren't among the values.", "By Drude's formula, the resistivity is scaled from the plasma energies on the Fermi surface's mesh to the converged ones. On half as many points along each axis of that mesh, it differs by 6%. For a spin that carries much of the current, the density of states on the mesh for the Fermi surface is 9% below the converged one, so λ is probably about as much too low. The phonons' own mesh wasn't refined.", "The remaining notes are on the crystal's structure and ground state.", "The ground state's moments on uranium are the spins alone, without the orbital moments that spin–orbit coupling brings. The real moments on uranium, and their order, may be quite different, and in many such metals they vanish.", "Spin–orbit coupling takes the ground state's density of states at the Fermi level from 0.45 to 0.60 per eV per atom."], "on_the_method": {"known_error": "It leaves out magnons and disorder of the spins, and in our tests it gave 0.24 to 0.79 times the measured resistivities of seven magnets that are ordered at 300 K, and Fe's current a polarisation of 21%, against 77% measured in a film (arXiv:2412.20531), but no crystal in those tests has f electrons among its bands. Those runs had passed the checks that this one failed."}}, "run_times": {"this_property": ["PBEsol single point, 2 runs (14 atoms, spin-polarised): 15 s (3×3×3 k-mesh) and 50 s (7×7×7 k-mesh) on 4 vCPUs (Intel Xeon).", "PBEsol relaxation (14 atoms, 5×5×5 k-mesh, spin-polarised, 8 steps): 56 s on 16 vCPUs (AMD EPYC).", "PBEsol DFPT electron–phonon coupling with its ground state and Boltzmann resistivity (14 atoms, 4×4×4 k-mesh, 2×2×2 q-mesh, 12×12×12 fine k- and q-mesh, spin-polarised): 1.7 h on 60 vCPUs (Intel Xeon).", "Together these used 104 vCPU-hours."]}}